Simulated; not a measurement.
{"formula": "AgMg2AlTe4", "space_group": "I-42m", "property": "Seebeck coefficient against doping and temperature", "of": {"carriers": "electrons"}, "method": {"name": "Boltzmann equation at a constant relaxation time, on HSE06's bands with spin–orbit coupling, as our own script fitted them to its levels and r²SCAN's", "program": "The DFT code and BoltzTraP2 26.3.1"}, "notes": ["BoltzTraP2 interpolated the bands from 116 k-points that symmetry leaves distinct, and misses further points near the edges by about 3 meV.", "Each mass is that of one parabolic band with as many electrons and the same conductivity or Seebeck coefficient.", "The values without an axis are for grains of all orientations side by side.", "While one sign of carrier conducts, the coefficient depends on how the relaxation time changes with energy, and not on its length. The second set of values has scattering in proportion to the density of states, which in doped crystals missed measurements by more, nearly always falling short, and sometimes had the wrong sign.", "Doping only moves the Fermi level in the static crystal's bands, which is crude at 10²¹ per cm³. Phonon drag and polarons are left out, and whether the crystal can be so doped or so heated isn't calculated.", "The remaining notes are on the crystal's structure and ground state.", "r²SCAN+rVV10 puts Cu's and Ag's filled d levels too high, so such a compound's gap is typically 0.6 to 1.1 eV too narrow, and can close.", "With spin–orbit coupling a gap in r²SCAN+rVV10 is usually too narrow, so it needn't be nearer the real one than the gap without."], "caution": "Some of these results are doubtful; see the notes after them.", "values": {"net_doping_per_cm3": [1e+18, 1e+19, 1e+20, 1e+21], "seebeck_coefficient_microvolt_per_K": {"300 K": [-268, -103, -41, null], "600 K": [-362, -179, -95, null], "900 K": [-446, -261, -155, null]}, "seebeck_coefficient_with_scattering_by_density_of_states_microvolt_per_K": {"300 K": [-218, -66, 32, null], "600 K": [-302, -121, 17, null], "900 K": [-359, -169, -15, null]}, "seebeck_coefficient_by_axis_microvolt_per_K": {"a": {"300 K": [-268, -103, -43, null], "600 K": [-362, -180, -100, null], "900 K": [-450, -265, -163, null]}, "c": {"300 K": [-268, -103, -36, null], "600 K": [-361, -178, -85, null], "900 K": [-438, -252, -136, null]}}, "conductivity_over_relaxation_time_1e18_per_ohm_m_s": {"300 K": [0.16, 1.5, 9.9, null], "600 K": [0.14, 1.4, 9.2, null], "900 K": [0.12, 1.1, 8.0, null]}, "conductivity_over_relaxation_time_by_axis_1e18_per_ohm_m_s": {"a": {"300 K": [0.16, 1.5, 10, null], "600 K": [0.14, 1.4, 9.5, null], "900 K": [0.12, 1.2, 8.4, null]}, "c": {"300 K": [0.15, 1.4, 9.4, null], "600 K": [0.14, 1.3, 8.6, null], "900 K": [0.11, 1.1, 7.3, null]}}, "fermi_level_above_the_conduction_band_bottom_eV": {"300 K": [-0.01, 0.09, 0.35, null], "600 K": [-0.08, 0.06, 0.31, null], "900 K": [-0.19, 0.0, 0.25, null]}, "conductivity_mass_in_electron_masses": {"300 K": [0.18, 0.19, 0.28, null], "600 K": [0.2, 0.21, 0.31, null], "900 K": [0.24, 0.25, 0.35, null]}, "seebeck_mass_in_electron_masses": {"300 K": [0.17, 0.17, 0.29, null], "600 K": [0.18, 0.19, 0.37, null], "900 K": [0.23, 0.25, 0.46, null]}, "highest_power_factor_over_relaxation_time_1e10_W_per_m_K2_s": {"300 K": 8.2, "600 K": 29, "900 K": 50}, "doping_at_that_power_factor_per_cm3": {"300 K": 4e+20, "600 K": 6e+20, "900 K": 8e+20}, "seebeck_coefficient_at_that_power_factor_microvolt_per_K": {"300 K": -54, "600 K": -95, "900 K": -117}, "with_a_coefficient_of_at_least_100_microvolt_per_K": {"highest_power_factor_over_relaxation_time_1e10_W_per_m_K2_s": {"300 K": 1.6, "600 K": 25}, "doping_at_that_power_factor_per_cm3": {"300 K": 6e+18, "600 K": 4e+20}, "seebeck_coefficient_at_that_power_factor_microvolt_per_K": {"300 K": -136, "600 K": -100}}, "gap_of_these_bands_eV": 2.47}, "structure": {"cell": {"a": 6.402, "c": 12.414}, "sites": [["Ag", "2a", 0, 0, 0], ["Mg", "4d", 0, 0.5, 0.25], ["Al", "2b", 0, 0, 0.5], ["Te", "8i", 0.2378, 0.2378, 0.3794]], "relaxed_in": "r²SCAN+rVV10", "starting_structure": "a calculated one from the Alexandria database"}, "ground_state": {"method": "r²SCAN+rVV10", "program": "dft", "energy_above_hull_meV_per_atom": 6, "magnetic_order": "none"}, "notes_on_the_results": {"notes": ["The bands are r²SCAN's, corrected by a fit to HSE06's own levels at 37 k-points. Near the edges the fit misses a point that is left out of it by about 3 meV, on average.", "The bands have a gap of 2.47 eV, against a gap of 2.17 eV in r²SCAN with spin–orbit coupling.", "Within 0.3 eV of their bottom, the conduction bands have minima at Γ (one valley).", "A null Seebeck coefficient at one doping is where the Fermi level would lie over 0.5 eV beyond the gap, which wasn't calculated.", "The highest power factor is sought among the dopings of 10¹⁷ to 10²¹ per cm³ that give the coefficient the carriers' own sign, and leave the Fermi level within 0.5 eV of the gap. At 300, 600 and 900 K it is still rising at one of those limits. At 300 and 600 K its coefficient is under 100 μV/K in size, so the carriers' own conduction of heat would leave a poor thermoelectric."], "on_the_method": {"known_error": "In our only tests with gaps over 1 eV in r²SCAN, on three oxides and TiCoSb, whose gaps reach 2.2 eV, it fell short of all 14 measured coefficients, typically by a third."}}, "run_times": {"this_property": ["r²SCAN single point, 2 runs (8 atoms): 10 s (36 k-points) and 26 s (147 k-points) on 4 vCPUs.", "r²SCAN single point with band energies, 2 runs (8 atoms, 36 k-points): 8 s (bands at 3 k-points) and 17 s (bands at 39 k-points) on 4 vCPUs (Intel Xeon 6975P-C).", "r²SCAN+SOC single point with band energies, 3 runs (8 atoms, 36 k-points): from 14 s (bands at 20 k-points) to 38 s (bands at 84 k-points) on 16 vCPUs (AMD EPYC), summing to 78 s.", "r²SCAN+SOC single point with band energies, 3 runs (8 atoms, 36 k-points): from 24 s (bands at 5 k-points) to 34 s (bands at 10 k-points) on 4 vCPUs (AMD EPYC), summing to 86 s.", "Gaussian-process model of a hybrid's correction to the bands, 3 runs: 1 to 2 s each on 4 vCPUs (AMD EPYC), summing to 4 s.", "HSE06+SOC single point with band energies, 2 runs (8 atoms, 16 k-points, light settings): 4.3 min (bands at 18 k-points) and 5.2 min (bands at 14 k-points) on 16 vCPUs (AMD EPYC).", "BoltzTraP2, band interpolation and Boltzmann transport (8 atoms, 16 bands, 116 irreducible k-points): 7 s on 4 vCPUs (AMD EPYC).", "BoltzTraP2, band interpolation and search for valleys (8 atoms, 16 bands, 116 irreducible k-points): 7 s on 4 vCPUs (AMD EPYC).", "Together these used 3.1 vCPU-hours."]}}